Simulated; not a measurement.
{"formula": "NbMnPt6", "space_group": "P4/mmm", "property": "magnetocrystalline anisotropy and orbital moments", "method": {"name": "r²SCAN with spin–orbit coupling, in the projected form, by second variation, summed by tetrahedra", "program": "dft", "known_error": "On 20 ferromagnetic metals in our tests, given their measured structures and orders, it had the measured easy direction for 16 and the anisotropy constant within a factor of two for 10, but another order can reverse its sign. r²SCAN has no unique form for spins that can tilt. On 60 random magnets with small cells, in the DFT code but with smearing, older PAW data and coarser k-meshes, the spin–orbit part in its multicollinear form, which we trust less, differed from the projected form's by a median of 21%, and had the other sign for 6. In the projected form, second variation came within 10% of self-consistent runs for 56 of the 58 of those that had both."}, "notes": ["The anisotropy field is 2K/M, the magnetic hardness is √(K/μ₀M²), and the bound on the energy product is for a coercivity as large as that field.", "With so heavy an element, second variation can be a third off a self-consistent result.", "The anisotropy is for 0 K, and includes the dipolar energy. We haven't tested the orbital moments against measurements.", "An element's sites are numbered as they come in the structure.", "The remaining notes are on the crystal's structure and ground state.", "r²SCAN can give a metal moments that are too large, or that the real one lacks, and can choose the wrong order."], "caution": "The crystal's structure or ground state is in some doubt; see the notes after the results.", "structure": {"cell": {"a": 3.956, "c": 7.845}, "sites": [["Nb", "1a", 0, 0, 0], ["Mn", "1b", 0, 0, 0.5], ["Pt", "1c", 0.5, 0.5, 0], ["Pt", "1d", 0.5, 0.5, 0.5], ["Pt", "4i", 0, 0.5, 0.2469]], "relaxed_in": "r²SCAN", "starting_structure": "a calculated one from the Alexandria database"}, "values": {"anisotropy_constant_MJ_per_m3": 0.64, "anisotropy_energy_meV_per_magnetic_atom": 0.49, "easy_axis": "c", "direction_is_clear_of_the_k_point_error": true, "anisotropy_field_T": 3.4, "magnetic_hardness_parameter": 1.88, "bound_on_the_energy_product_kJ_per_m3": 45, "spin_magnetisation_T": 0.48, "orbital_moments_μB": {"spins along c": {"Nb": 0.007, "Mn": 0.026, "Pt1": 0.005, "Pt2": 0.021, "Pt3": 0.016}, "spins along [110]": {"Nb": 0.009, "Mn": 0.025, "Pt1": 0.01, "Pt2": 0.022, "Pt3": 0.012}}}, "ground_state": {"method": "r²SCAN", "program": "dft", "energy_above_hull_meV_per_atom": 0, "magnetic_order": "ferromagnetic", "kind_of_order_is_decided_in_this_method": false}, "notes_on_the_results": {"notes": ["Spin–orbit coupling is added to the collinear state by second variation. In r²SCAN the spin moments within atomic spheres are Nb 0.06, Mn 4.25, Pt1 0.06, Pt2 0.18, Pt3 0.11 μB.", "The easy axis is c. Spins at right angles to it, along [110], cost 0.49 meV per magnetic atom more, so K = 0.64 MJ/m³, to within about 0.17 from the k-points and how they are summed.", "In meV per magnetic atom, the energy along [110] less that along c is made of +0.298 from spin–orbit coupling in second variation with smearing, +0.253 from removing the smearing and −0.060 from the dipolar fields between the atoms (without a sample's shape). Half the change in each element's spin–orbit energy is Nb −0.105, Mn +0.157, Pt +0.047. That splits what two elements cause together equally between them, and would add up to the first part if second order were exact. Here the shares add up to +0.098, which is far from it, so they are at best a rough guide to which element causes the anisotropy.", "Orbital moments are means over a site's atoms, projected on orthogonalised (Löwdin) atomic orbitals, in second variation, and positive where parallel to the atom's spin.", "The dipolar part is summed over the spin density of the run without spin–orbit coupling. It leaves out each atom's field on itself, taking an atom to be all the points that lie nearest to it.", "In its projected form, r²SCAN sees the spin density only along the direction that is being tested, so a tilt of the spins away from that direction has no exchange field.", "By the DFT code's own check, second variation's spin–orbit part may be off even in sign, through terms of higher order in the coupling or too coarse a k-mesh.", "The finest k-mesh has 11,664 points. The directions' energies are summed on it by tetrahedra, which have no smearing but converge more slowly with the k-mesh. The density, the spin and orbital moments and the elements' shares have a Gaussian smearing of 0.1 eV. The PAW data and the cutoff, of 627 eV, are the defaults of the DFT code.", "The remaining notes are on the crystal's structure and ground state.", "The magnetic order is undecided, since the lowest states are too close to rank with confidence."]}, "run_times": {"this_property": ["r²SCAN single point (8 atoms, 432 k-points, spin-polarised): 22 s on 4 vCPUs (Intel Xeon).", "NumPy and SciPy, dipolar sum over the spin density: 4 s on 4 vCPUs (Intel Xeon).", "r²SCAN single point with force-theorem magnetic anisotropy, continued from the converged state, 2 runs (8 atoms, 432 k-points, spin-polarised): 5.0 min (3,456-point k-mesh for the non-self-consistent bands) and 13 min (11,664-point k-mesh for the non-self-consistent bands) on 4 vCPUs (Intel Xeon).", "Together these used 74 vCPU-minutes."]}}